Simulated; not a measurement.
{"formula": "Nb4Cr2Si5", "space_group": "Ibam", "property": "electric field gradients and quadrupole couplings", "method": {"name": "r²SCAN", "program": "dft", "known_error": "In our tests on 74 crystals, none a known magnet or with a U, 83 quadrupole couplings lay typically 10% from the measured ones, but small ones can be far off, and in four salts with nearly degenerate d orbitals Fe's Mössbauer splittings were mostly 1.6 to 3 times too large."}, "notes": ["The gradients are for atoms at rest. Vzz is the tensor's principal value of largest size. A coupling is the size of eQVzz/h, for the isotope's tabulated quadrupole moment Q (Stone, IAEA, INDC(NDS)-0833, 2021). A site's number counts its element's sites in the structure's order.", "The gradients are those of the magnetic state, whose order, uneven filling of the orbitals or slight distortion can give a site a gradient or an asymmetry that the structure's symmetry forbids. Where it makes a site's atoms differ, the largest is given. An NQR line leaves out the hyperfine field of that order, which would split it.", "The remaining notes are on the crystal's structure and ground state.", "r²SCAN puts the magnetic metals Cr, Fe and Co too low in energy beside many of their compounds, so one that has been made can seem unstable, most of all where that element is among its competing phases.", "r²SCAN can give a metal moments that are too large, or that the real one lacks, and can choose the wrong order."], "caution": "Some of these results are doubtful; see the notes after them.", "values": {"sites": {"Nb1": {"Vzz_1e21_V_per_m2": -4.16, "asymmetry": 0.54, "Vzz_axis": "along c", "isotope": "93Nb", "quadrupole_coupling_size_MHz": 32.2, "highest_NQR_line_MHz": 5.24}, "Nb2": {"Vzz_1e21_V_per_m2": -6.98, "asymmetry": 0.24, "Vzz_axis": "at 25° to its shortest bond (to Si)", "isotope": "93Nb", "quadrupole_coupling_size_MHz": 54.0, "highest_NQR_line_MHz": 8.96}, "Cr": {"Vzz_1e21_V_per_m2": 2.34, "asymmetry": 0.23, "isotope": "53Cr", "quadrupole_coupling_size_MHz": 8.49, "highest_NQR_line_MHz": 4.29}, "Si1": {"Vzz_1e21_V_per_m2": -3.88, "asymmetry": 0.71}, "Si2": {"Vzz_1e21_V_per_m2": -4.23, "asymmetry": 0.6}, "Si3": {"Vzz_1e21_V_per_m2": 3.67, "asymmetry": 0.97}}}, "structure": {"cell": {"a": 7.912, "b": 16.275, "c": 4.952}, "sites": [["Nb", "8j", 0.1152, 0.1423, 0], ["Nb", "8j", 0.2446, 0.4357, 0], ["Cr", "8g", 0, 0.3065, 0.25], ["Si", "4a", 0, 0, 0.25], ["Si", "8j", 0.0808, 0.5678, 0], ["Si", "8j", 0.2075, 0.7817, 0]], "relaxed_in": "r²SCAN", "starting_structure": "a calculated one from the Materials Project"}, "ground_state": {"method": "r²SCAN", "program": "dft", "energy_above_hull_meV_per_atom": 21, "magnetic_order": "antiferromagnetic"}, "notes_on_the_results": {"notes": ["By Löwdin's projections, Nb1's d orbitals hold 4.38 electrons, and dxy + dx²−y² − (dxz + dyz)/2 − dz² is −0.02, with z along the axis of Vzz; Nb2's d orbitals hold 4.59 electrons, and dxy + dx²−y² − (dxz + dyz)/2 − dz² is −0.20, with z along the axis of Vzz. These counts move charge from anions to cations, so they compare only between sites with like neighbours, and to about 0.03 electron. A positive imbalance makes Vzz more positive, but uneven p orbitals, which aren't counted, often outweigh it.", "At Cr, Si1, Si2 and Si3, a coarser mesh of k-points may change the gradient by up to a quarter, or by 0.04 × 10²¹ V/m² where it is small.", "Where the asymmetry is near 1, Vzz's sign and axis say little."]}, "run_times": {"this_property": ["r²SCAN single point with electric field gradients, 2 runs (44 atoms, spin-polarised): 48 s (80 k-points) and 1.7 min (160 k-points) on 16 vCPUs (AMD EPYC).", "r²SCAN single point (44 atoms, 160 k-points, spin-polarised): 2.3 min on 16 vCPUs (AMD EPYC).", "Together these used 76 vCPU-minutes."]}}